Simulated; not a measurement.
{"material": "amorphous SiO₂/largely crystalline HfO₂ with an oxide layer of 50% Ca and 50% Mg, at 10.9×10¹⁴ cations/cm²", "family": "thinner and thicker dipole layers between amorphous silica and largely crystalline hafnia", "design": {"dopant": "Ca", "codopant": "Mg", "share": 50, "cations": 12}, "added_cations_1e14_per_cm2": {"Ca": 5.44, "Mg": 5.44}, "method": "Learned potentials made this structure. NEP89 quenched the two films, and PET-MAD relaxed them, and then, with every mass set to 25 u, melted the middle of the stack at 5000 K, held it at 3200 K for 4.5 ps, cooled it to 1400 K in 9 ps and then to 100 K, and relaxed it. r²SCAN at 500 eV (PAW, Γ point, dipole correction) then relaxed it for up to 12 steps, towards 0.12 eV/Å. Atoms tagged 0 stayed where the potentials put them, and those tagged 2 moved as one body. The undoped stacks' and crystalline oxides' values were calculated beforehand in the DFT code, with the same PAW files. A threshold shift is the vacuum step of a blank, which is the same stack with a layer of HfO₂, less this stack's. The blank's layer has as many cations as this one. What HSE06 adds to the blank is taken from a blank with eight. No cell was tested for whether bonds still join the silica to the hafnia.", "check_against_measurements": "At this dose the method failed its check. With La, Al and Y, mean shifts from the blank were 0.37 V off, where predicting no shift gives 0.29, though the three came out in the measured order. From the stack with no layer, which wasn't the check's zero, they were 0.20 V off. The measured values were interpolated or scaled from other doses, and the other elements and quantities are unchecked at this one. No measured shift was compared for Ca. Measured with Mg alone, in other stacks: −0.2 V (Ritzenthaler et al., ICICDT 2015) and −0.5 V (Sato et al., VLSI Symposium 2008), both at unknown doses.", "limits": "There is no silicon channel, gate metal or fixed charge, and the layer was put at the interface by hand. The potentials have no explicit long-range electrostatics. PET-MAD's energies favour large dipoles more than r²SCAN's do, so it probably exaggerates differences between layers. The slab's free faces can set its gap. The melt's height is fixed by an assumed volume for each oxide, which the added thickness mostly repeats.", "note": "This is one small glass. Its step scatters from glass to glass by 0.6 to 1.2 V, depending on the layer, so only the mean of many is a prediction. A state's shares are as the DFT code divides it among the atoms, and another division would give other shares.", "zero_of_the_shifts": "The blank only adds HfO₂ to HfO₂, which should shift nothing, yet its vacuum step lies 0.41 ± 0.05 V from that of the stack with no layer, for an unknown cause. So the zero of these shifts is unsure by about that much, and those from the blank were mostly more negative than the measured ones.", "threshold_shift_of_all_cells_V": {"mean": -1.0, "standard_error": 0.08, "cells": 127, "mean_from_the_stack_with_no_layer": -0.579}, "r2SCAN": {"vacuum_step_hafnia_less_silica_eV": -1.506, "slab_gap_eV": 3.508, "highest_filled_state_shares": {"O": 0.93, "Si": 0.05, "Hf": 0.0, "Ca": 0.01, "Mg": 0.0}, "lowest_empty_state_shares": {"O": 0.42, "Si": 0.0, "Hf": 0.57, "Ca": 0.0, "Mg": 0.0}, "threshold_shift_V": 0.409, "largest_force_left_eV_per_angstrom": 0.095, "dopants": {"Ca": {"effective_coordination_number": 5.0, "oxygen_bond_angstrom": 2.344, "share_of_its_oxygens_on_Si": 0.7, "share_of_its_oxygens_on_Hf": 0.44}, "Mg": {"effective_coordination_number": 4.21, "oxygen_bond_angstrom": 2.018, "share_of_its_oxygens_on_Si": 0.75, "share_of_its_oxygens_on_Hf": 0.4}}, "Si_O_Si_bridges": 36, "oxygens_on_one_Si": 25, "O_O_bonds": 0}, "structure_from_the_learned_potentials": {"cell_angstrom": [10.5, 10.5, 30.0], "elements": "O O Si O Si Si Si O O O O Si O O O O O O O Si O Si O Si O Si Si O O Si O Si O O O O O Si O O Si O Si Si O O Si O O O O Si Si O O O Si O Si O O O O O O O O Si O Si Si O O O O O Hf O O Hf Hf Hf O O Hf O O O O O Hf O O Hf Hf Hf Hf O O O O O Hf O Hf O O O Hf O O O O O O O Hf Hf Hf Hf Hf O Hf Hf O O O O O O Hf O O Hf O O O Hf O O Hf O O O O O Ca O Mg Ca O O Mg Ca O Mg Mg Ca Ca O O O O Mg O Ca Mg O", "tags": "101011100100100101101010100100100100001110111010000001001110011101100010112121111111211222211212121111211221211222221111112121111111211112211111111111111111111111111111", "positions_angstrom": [[4.021, 1.475, 10.19], [4.858, 1.587, 7.849], [3.881, 7.648, 10.315], [4.294, 5.002, 6.927], [1.003, 3.12, 15.554], [6.283, 4.054, 12.11], [6.204, 4.529, 16.767], [9.667, 4.363, 6.332], [8.791, 8.791, 8.475], [1.882, 1.948, 14.784], [9.619, 6.216, 7.995], [8.195, 3.984, 6.952], [3.049, 6.443, 10.978], [8.882, 0.385, 5.38], [7.023, 5.058, 6.596], [7.804, 5.748, 10.432], [2.601, 3.229, 6.116], [5.375, 2.99, 12.853], [5.378, 4.994, 11.125], [2.325, 1.642, 6.217], [9.181, 7.426, 12.721], [7.65, 1.052, 6.226], [1.652, 0.701, 11.699], [9.894, 7.629, 8.731], [3.218, 9.656, 13.281], [5.708, 5.776, 7.184], [1.197, 8.036, 6.456], [1.017, 6.332, 12.547], [0.794, 8.129, 8.053], [0.125, 5.529, 6.901], [0.838, 8.899, 12.006], [8.999, 10.402, 8.481], [2.305, 1.253, 7.82], [3.232, 9.074, 10.765], [0.942, 1.291, 5.474], [7.701, 0.554, 7.778], [5.988, 5.991, 8.772], [3.509, 1.893, 8.726], [9.3, 1.008, 12.728], [6.595, 0.429, 12.35], [2.554, 5.752, 12.406], [0.524, 9.231, 5.603], [7.028, 8.651, 15.023], [2.281, 9.723, 11.945], [9.822, 4.001, 10.84], [8.339, 3.732, 8.549], [8.437, 4.226, 10.154], [3.242, 3.494, 8.736], [4.696, 9.592, 7.292], [5.389, 7.23, 6.522], [7.774, 2.646, 6.173], [4.857, 0.524, 6.591], [4.173, 8.086, 7.2], [5.489, 7.545, 10.759], [3.883, 7.493, 8.694], [3.593, 0.827, 5.608], [6.219, 6.131, 10.326], [4.635, 1.091, 14.686], [0.001, 7.432, 11.898], [1.544, 5.079, 7.561], [6.196, 0.616, 5.693], [7.922, 9.632, 14.079], [3.514, 6.386, 13.598], [10.235, 7.396, 10.281], [0.556, 6.672, 5.835], [9.01, 0.401, 9.983], [7.288, 3.281, 10.994], [10.387, 0.167, 5.96], [2.803, 8.039, 6.339], [2.924, 4.26, 7.331], [7.879, 0.64, 13.39], [10.269, 0.291, 7.571], [8.56, 8.333, 17.938], [8.471, 1.016, 21.822], [6.08, 4.52, 22.796], [5.412, 8.344, 18.596], [1.805, 6.266, 23.773], [8.716, 4.254, 18.028], [1.846, 0.066, 17.679], [1.783, 6.484, 19.882], [8.418, 6.246, 17.289], [3.199, 0.882, 15.947], [3.808, 9.578, 16.643], [8.424, 7.89, 21.785], [9.49, 1.018, 23.55], [5.338, 0.503, 18.651], [10.418, 2.318, 19.688], [6.078, 1.019, 22.803], [8.276, 2.767, 23.897], [3.135, 8.018, 23.734], [6.968, 6.272, 22.178], [1.699, 8.019, 15.567], [0.493, 2.408, 16.961], [1.805, 9.763, 23.776], [4.038, 8.115, 21.915], [6.968, 2.769, 22.178], [1.63, 1.754, 18.644], [8.274, 6.262, 23.893], [5.386, 6.382, 20.928], [0.724, 4.838, 19.713], [0.578, 7.709, 20.824], [3.344, 7.952, 19.836], [9.492, 4.518, 23.538], [3.01, 0.84, 19.881], [6.099, 2.352, 18.797], [3.131, 1.016, 23.724], [0.054, 2.76, 22.834], [7.788, 7.321, 15.463], [6.968, 9.77, 22.181], [8.459, 4.6, 21.746], [2.762, 6.314, 21.941], [8.274, 9.764, 23.904], [0.053, 6.265, 22.837], [0.052, 9.764, 22.846], [6.078, 8.02, 22.805], [0.765, 4.513, 24.61], [3.982, 4.432, 21.792], [3.944, 0.982, 21.814], [6.911, 9.596, 18.153], [9.372, 4.301, 19.832], [4.797, 6.335, 18.91], [10.038, 6.108, 16.159], [9.49, 8.018, 23.546], [9.416, 8.165, 19.934], [3.133, 4.52, 23.722], [6.336, 6.099, 17.53], [8.701, 6.287, 19.5], [2.736, 9.744, 21.995], [7.717, 9.675, 20.198], [5.165, 2.708, 20.95], [1.439, 6.398, 16.546], [5.095, 9.786, 21.219], [0.765, 1.018, 24.62], [8.982, 0.934, 19.84], [7.599, 4.779, 15.914], [7.834, 1.055, 18.203], [7.621, 2.751, 20.146], [1.804, 2.765, 23.771], [0.764, 8.012, 24.618], [6.678, 9.641, 16.254], [3.735, 9.689, 18.659], [3.208, 6.125, 17.662], [3.439, 5.032, 19.963], [2.766, 2.787, 21.932], [10.239, 3.555, 14.653], [6.905, 5.064, 13.199], [8.914, 5.732, 14.109], [6.392, 2.802, 16.823], [10.218, 0.009, 11.432], [0.219, 2.924, 12.498], [3.247, 2.304, 17.398], [5.562, 8.247, 14.312], [3.403, 8.17, 14.616], [0.152, 9.201, 17.048], [7.583, 1.764, 14.506], [5.424, 6.023, 14.14], [3.567, 4.218, 16.996], [3.396, 2.232, 12.274], [6.492, 1.178, 10.246], [0.8, 7.346, 18.238], [5.009, 4.604, 15.628], [10.206, 10.015, 19.27], [5.256, 4.218, 18.302], [5.185, 10.096, 13.452], [2.375, 4.155, 12.397], [8.674, 2.7, 16.272], [5.868, 2.613, 14.734], [1.914, 4.426, 15.956]]}, "structure_after_r2SCAN": {"cell_angstrom": [10.5, 10.5, 30.0], "elements": "O O Si O Si Si Si O O O O Si O O O O O O O Si O Si O Si O Si Si O O Si O Si O O O O O Si O O Si O Si Si O O Si O O O O Si Si O O O Si O Si O O O O O O O O Si O Si Si O O O O O Hf O O Hf Hf Hf O O Hf O O O O O Hf O O Hf Hf Hf Hf O O O O O Hf O Hf O O O Hf O O O O O O O Hf Hf Hf Hf Hf O Hf Hf O O O O O O Hf O O Hf O O O Hf O O Hf O O O O O Ca O Mg Ca O O Mg Ca O Mg Mg Ca Ca O O O O Mg O Ca Mg O", "tags": "101011100100100101101010100100100100001110111010000001001110011101100010112121111111211222211212121111211221211222221111112121111111211112211111111111111111111111111111", "positions_angstrom": [[3.975, 1.411, 10.178], [4.858, 1.587, 7.849], [3.807, 7.544, 10.32], [4.294, 5.002, 6.927], [0.807, 2.93, 15.335], [6.166, 3.903, 11.969], [6.008, 4.321, 16.565], [9.667, 4.363, 6.332], [8.791, 8.791, 8.475], [1.7, 1.801, 14.516], [9.619, 6.216, 7.995], [8.195, 3.984, 6.952], [2.929, 6.328, 10.898], [8.882, 0.385, 5.38], [7.023, 5.058, 6.596], [7.728, 5.673, 10.479], [2.601, 3.229, 6.116], [5.319, 2.768, 12.665], [5.267, 4.808, 10.956], [2.325, 1.642, 6.217], [9.076, 7.288, 12.687], [7.65, 1.052, 6.226], [1.548, 0.568, 11.625], [9.894, 7.629, 8.731], [3.044, 9.62, 13.354], [5.708, 5.776, 7.184], [1.197, 8.036, 6.456], [0.903, 6.176, 12.489], [0.794, 8.129, 8.053], [0.125, 5.529, 6.901], [0.758, 8.768, 12.087], [8.999, 10.402, 8.481], [2.305, 1.253, 7.82], [3.184, 8.955, 10.856], [0.942, 1.291, 5.474], [7.701, 0.554, 7.778], [5.988, 5.991, 8.772], [3.509, 1.893, 8.726], [9.235, 0.843, 12.684], [6.539, 0.207, 12.231], [2.445, 5.63, 12.33], [0.524, 9.231, 5.603], [6.918, 8.46, 14.809], [2.172, 9.612, 11.972], [9.766, 3.992, 10.862], [8.339, 3.732, 8.549], [8.391, 4.183, 10.15], [3.242, 3.494, 8.736], [4.696, 9.592, 7.292], [5.389, 7.23, 6.522], [7.774, 2.646, 6.173], [4.857, 0.524, 6.591], [4.173, 8.086, 7.2], [5.388, 7.397, 10.829], [3.883, 7.493, 8.694], [3.593, 0.827, 5.608], [6.142, 6.027, 10.331], [4.48, 1.001, 14.515], [-0.087, 7.317, 11.903], [1.544, 5.079, 7.561], [6.196, 0.616, 5.693], [7.913, 9.434, 13.968], [3.392, 6.282, 13.516], [10.194, 7.404, 10.281], [0.556, 6.672, 5.835], [9.004, 0.412, 9.973], [7.255, 3.178, 10.917], [10.387, 0.167, 5.96], [2.803, 8.039, 6.339], [2.924, 4.26, 7.331], [7.802, 0.438, 13.282], [10.269, 0.291, 7.571], [8.358, 8.128, 17.692], [8.293, 0.79, 21.573], [5.898, 4.291, 22.538], [5.205, 8.136, 18.319], [1.623, 6.038, 23.514], [8.415, 4.024, 17.84], [1.664, -0.187, 17.369], [1.581, 6.289, 19.646], [8.2, 6.046, 17.069], [2.983, 0.656, 15.652], [3.642, 9.332, 16.33], [8.242, 7.665, 21.528], [9.308, 0.789, 23.292], [5.114, 0.283, 18.38], [10.218, 2.122, 19.432], [5.896, 0.791, 22.545], [8.094, 2.539, 23.639], [2.952, 7.789, 23.476], [6.786, 6.043, 21.919], [1.468, 7.82, 15.373], [0.286, 2.166, 16.708], [1.623, 9.535, 23.518], [3.856, 7.891, 21.662], [6.786, 2.54, 21.92], [1.412, 1.471, 18.378], [8.092, 6.033, 23.635], [5.204, 6.147, 20.673], [0.522, 4.657, 19.367], [0.384, 7.511, 20.609], [3.157, 7.739, 19.594], [9.31, 4.289, 23.279], [2.789, 0.573, 19.617], [5.887, 2.126, 18.559], [2.948, 0.787, 23.465], [-0.129, 2.531, 22.576], [7.588, 7.091, 15.267], [6.786, 9.541, 21.923], [8.284, 4.376, 21.489], [2.562, 6.09, 21.691], [8.091, 9.535, 23.645], [-0.13, 6.036, 22.579], [-0.13, 9.535, 22.588], [5.895, 7.791, 22.546], [0.583, 4.284, 24.352], [3.794, 4.203, 21.531], [3.746, 0.75, 21.548], [6.716, 9.392, 17.913], [9.187, 4.09, 19.579], [4.592, 6.125, 18.668], [9.84, 5.869, 15.986], [9.308, 7.789, 23.288], [9.252, 7.968, 19.673], [2.95, 4.291, 23.464], [6.129, 5.892, 17.31], [8.526, 6.092, 19.258], [2.544, 9.514, 21.743], [7.542, 9.463, 19.95], [4.957, 2.474, 20.693], [1.233, 6.197, 16.339], [4.908, 9.56, 20.967], [0.583, 0.789, 24.361], [8.786, 0.736, 19.586], [7.398, 4.56, 15.696], [7.622, 0.848, 17.964], [7.414, 2.516, 19.918], [1.622, 2.536, 23.512], [0.582, 7.783, 24.36], [6.506, 9.451, 16.022], [3.535, 9.452, 18.37], [3.013, 5.938, 17.426], [3.228, 4.822, 19.722], [2.559, 2.558, 21.672], [10.046, 3.375, 14.444], [6.719, 4.935, 13.064], [8.775, 5.486, 13.906], [6.19, 2.599, 16.609], [10.14, -0.17, 11.398], [0.168, 2.716, 12.342], [3.014, 2.065, 17.144], [5.461, 8.103, 14.084], [3.281, 8.051, 14.612], [-0.078, 8.985, 16.736], [7.425, 1.542, 14.384], [5.296, 5.915, 14.026], [3.365, 3.994, 16.769], [3.285, 2.102, 12.252], [6.418, 1.105, 10.191], [0.608, 7.188, 18.024], [4.817, 4.413, 15.426], [10.024, 9.84, 18.984], [5.049, 4.007, 18.085], [5.073, 9.968, 13.332], [2.299, 4.034, 12.322], [8.491, 2.506, 16.089], [5.748, 2.461, 14.559], [1.708, 4.225, 15.758]]}, "run_times": ["melt and quench of 2 cells with the learned potential PET-MAD, 64 runs (168 atoms): 3,122 to 6,261 s each on 4 vCPUs (AMD EPYC, Intel Xeon).", "r²SCAN relaxation, 127 runs (168 atoms): 114 to 1,164 s each on 16 vCPUs (AMD EPYC, Intel Xeon).", "HSE06 single point, 4 runs (168 atoms): 612 to 856 s each on 16 vCPUs (AMD EPYC, Intel Xeon)."]}